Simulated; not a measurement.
{"formula": "AlCl3·6H2O", "space_group": "R-3c", "property": "orbital make-up of the electronic states", "method": {"name": "r²SCAN+rVV10, with Löwdin's projections of the states", "program": "our DFT code", "known_error": "In our tests on 61 crystals, our DFT code and VASP agreed within 0.05 eV on a centre and 1 point on a share nine times in ten, but another choice of orbitals often changes a share by 10 to 60% of itself, and typically moves a centre by 0.1 eV, or by 0.3 for an early metal's d and 0.7 for a metal's p."}, "notes": ["Our DFT code projects the states on free atoms' orbitals, made orthogonal by Löwdin's method, and our own script averages over energy, so counts and shares are approximate.", "A shell's centre is the mean energy of the middle 80% of its filled states, over all its element's atoms, and its marks are the means around their 10% and 90% points. Its count includes its share of the bonds, so a formally empty shell has one too.", "What a shell has below the lowest energy that is counted, as in the 2s bands of N, O and F, is left out, so its count can be short.", "Energies are from the valence-band top, and states are counted down to −12 eV. A shell may have gaps between its marks, so its centre is a mean and needn't be a level. Weight in a distant band can pull a mark far out, and the centre too.", "The shares of the highest filled and the lowest empty state are means over any states that are degenerate with them. Those within 0.3 eV can differ, since a flatter band nearby can outweigh that state.", "The remaining notes are on the crystal's structure and ground state.", "In a crystal of molecules, the gap in r²SCAN+rVV10 was typically 35 to 45% narrower than by G₀W₀ in our tests."], "caution": "Some of these results are doubtful; see the notes after them.", "values": {"filled_shells": {"Al 3p": {"electrons_per_atom": 0.7, "centre_eV": -5.71, "lower_mark_eV": -7.8, "upper_mark_eV": -2.4}, "O 2p": {"electrons_per_atom": 5.0, "centre_eV": -4.88, "lower_mark_eV": -8.1, "upper_mark_eV": -1.8}, "H 1s": {"electrons_per_atom": 0.4, "centre_eV": -7.28, "lower_mark_eV": -8.1, "upper_mark_eV": -3.3}, "Cl 3p": {"electrons_per_atom": 5.6, "centre_eV": -0.78, "lower_mark_eV": -1.7, "upper_mark_eV": -0.3}}, "shares_within_0.3_eV_of_the_valence_band_top_percent": {"Cl 3p": 95, "O 2p": 4, "H 1s": 1, "the rest": 1}, "shares_within_0.3_eV_of_the_conduction_band_bottom_percent": {"H 1s": 56, "O 2p": 1, "Al 3p": 1, "Cl 3p": 1, "the rest": 41}, "shares_of_the_highest_filled_state_percent": {"Cl 3p": 97, "O 2p": 2, "H 1s": 1}, "shares_of_the_lowest_empty_state_percent": {"H 1s": 58, "O 2p": 1, "the rest": 41}}, "structure": {"cell": {"a": 11.926, "c": 11.228}, "sites": [["Al", "6b", 0, 0, 0], ["O", "36f", 0.034, 0.1417, 0.0974], ["H", "36f", 0.0052, 0.2027, 0.4089], ["H", "36f", 0.0733, 0.1854, 0.6483], ["Cl", "18e", 0.7273, 0, 0.25]], "relaxed_in": "r²SCAN+rVV10", "starting_structure": "a measured one from the Crystallography Open Database"}, "ground_state": {"method": "r²SCAN+rVV10", "program": "our DFT code", "energy_above_hull_meV_per_atom": 0, "magnetic_order": "none"}, "notes_on_the_results": {"notes": ["The rest of the states lies in shells that aren't named, such as most elements' outer s, or in no orbital, as between the atoms. At the conduction-band bottom it is so large that the named shells are a poor description."]}, "run_times": {"this_property": ["Our DFT code, r²SCAN+rVV10 single point with density of states (44 atoms, 4×4×4 k-mesh, 8×8×8 k-mesh for the density of states): 31 s on 16 vCPUs (AMD EPYC)."]}}